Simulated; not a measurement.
{"formula": "Pd4Cu3Sb", "space_group": "Pmma", "property": "orbital make-up of the electronic states", "method": {"name": "r²SCAN, with Löwdin's projections of the states", "program": "our DFT code", "known_error": "In our tests on 61 crystals, our DFT code and VASP agreed within 0.05 eV on a centre and 1 point on a share nine times in ten, but another choice of orbitals often changes a share by 10 to 60% of itself, and typically moves a centre by 0.1 eV, or by 0.3 for an early metal's d and 0.7 for a metal's p."}, "notes": ["Our DFT code projects the states on free atoms' orbitals, made orthogonal by Löwdin's method, and our own script averages over energy, so counts and shares are approximate.", "A shell's centre is the mean energy of the middle 80% of its filled states, over all its element's atoms, and its marks are the means around their 10% and 90% points. Its count includes its share of the bonds, so a formally empty shell has one too.", "Energies are from the Fermi level, and states are counted down to −12 eV, or −17 for Sb 5s and Sb 5p. A shell may have gaps between its marks, so its centre is a mean and needn't be a level. Weight in a distant band can pull a mark far out, and the centre too.", "Densities of states are of both spins, and are converged to about 5%, except beside narrow peaks and in dips. Those at the Fermi level are averaged over about 0.1 eV, so beside a steep edge they take in its tail.", "The rest of the states lies in shells that aren't named, such as most elements' outer s, or in no orbital, as between the atoms. Most metals' empty p shells aren't projected on, so their neighbours' counts and shares take in part of that weight.", "These states are calculated without spin–orbit coupling, which would split Sb 5p."], "structure": {"cell": {"a": 8.936, "b": 5.654, "c": 4.546}, "sites": [["Pd", "4g", 0, 0.2438, 0], ["Pd", "4k", 0.25, 0.2458, 0.4037], ["Cu", "2c", 0, 0, 0.5], ["Cu", "2e", 0.25, 0, 0.9008], ["Cu", "2f", 0.25, 0.5, 0.9117], ["Sb", "2d", 0, 0.5, 0.5]], "relaxed_in": "r²SCAN", "starting_structure": "a calculated one from the Alexandria database"}, "values": {"filled_shells": {"Pd 4d": {"electrons_per_atom": 9.4, "centre_eV": -3.18, "lower_mark_eV": -5.1, "upper_mark_eV": -1.3}, "Cu 3d": {"electrons_per_atom": 9.8, "centre_eV": -2.36, "lower_mark_eV": -4.0, "upper_mark_eV": -1.3}, "Sb 5s": {"electrons_per_atom": 1.5, "centre_eV": -10.54, "lower_mark_eV": -11.7, "upper_mark_eV": -2.6}, "Sb 5p": {"electrons_per_atom": 3.3, "centre_eV": -4.96, "lower_mark_eV": -6.9, "upper_mark_eV": -0.9}}, "states_at_the_fermi_level_per_eV_per_atom": 0.32, "mean_states_per_eV_per_atom_in_ranges_from_the_fermi_level": {"−1.5 to 0 eV": 1.04, "−0.3 to 0 eV": 0.34, "0 to 0.3 eV": 0.31, "0 to 1.5 eV": 0.3}, "shares_at_the_fermi_level_percent": {"Pd 4d": 36, "Sb 5p": 19, "Cu 3d": 15, "Sb 5s": 3, "the rest": 27}, "states_at_the_fermi_level_per_eV_per_atom_of_its_element": {"Pd 4d": 0.23, "Cu 3d": 0.13, "Sb 5s": 0.065, "Sb 5p": 0.5}}, "ground_state": {"method": "r²SCAN", "program": "our DFT code", "energy_above_hull_meV_per_atom": 23, "magnetic_order": "none"}, "notes_on_the_results": {"notes": ["Within 1.5 eV of the Fermi level the density of states, per eV and atom and averaged over about 0.1 eV, is highest (2.71) at the lower end of that range. Within 1.5 eV of the Fermi level it is lowest (0.27) at +1.15 eV."]}, "run_times": {"this_property": ["Our DFT code, r²SCAN single point with density of states (16 atoms, 224 k-points, 1,440-point k-mesh for the density of states): 48 s on 16 vCPUs (AMD EPYC)."]}}